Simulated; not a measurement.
{"property": "formation energy and charge levels of a defect in a 2D semiconductor or insulator", "host": "monolayer HfSe₂ (1T)", "formula": "HfSe2", "defect": "Pd on a site of Hf", "symbol": "Pd_Hf", "series": ["Atoms on a site of Hf, in monolayer HfSe₂, with what is put in changing", "Monolayers with Pd on the site of a cation, with the host changing"], "method": "Plane-wave PAW DFT in our DFT code, on a free-standing monolayer that repeats only in its plane, with no symmetry and no vibrations. r²SCAN+rVV10 made 62 rough relaxations in a cell of 36 sites at one k-point, from different sites, remade bonds, random moves and net spins, and from the lowest neutral shapes among 120 relaxations in a learned potential. The search had no starts from the learned potential PET-MAD. In 3,051 other cases its starts gave a neutral form over 0.1 eV (4% of a typical gap) below the other first starts' in 1.0%, and such a form of another defect in 2.4%. That test covered only neutral states. r²SCAN+rVV10 relaxed the lowest few at each charge in the main cell of 108 sites at Γ, and HSE06, which has no dispersion here, relaxed the lowest few of those, and each charge's shape at the next. r²SCAN+rVV10 also tried HSE06's lowest. rev-vdW-DF2 relaxed only r²SCAN+rVV10's lowest, or failing that HSE06's. Each of these three functionals has its own lattice, which is held. Forces were brought under 0.025 eV/Å. The charges from −2 to +2 were tried. The screened hybrid is a single point on HSE06's structure. It is r²SCAN with a share of exact exchange that follows the sheet's calculated screening, from 8% at short range to 100% at long range. Spin–orbit coupling is only in the values that name it, which are single points with any moment along the normal. Each listed charge's lowest state in the main cell was tested by our DFT code's search for lower electronic states. A charged cell is corrected to a lone defect by our own form of the dielectric-slab correction (after Komsa and others, Phys. Rev. X 4, 031044), with r²SCAN+rVV10's static polarisabilities and the far atoms' potentials.", "lab_check_and_known_error": "This kind missed its lab check for levels, sites and ionisation energies, and passed it for the type of doping. The levels were measured by tunnelling in Mo and W dichalcogenides on substrates, while these sheets are free, and are themselves uncertain by 0.1 to 0.35 eV. With spin–orbit shifts added, HSE06's one-electron levels missed 21 measured depths by 0.30 eV on average (14% of the gap, against a mark of 10%), mostly by being shallower, and ordered 87% of clearly different pairs rightly. Its charge transition levels missed 12 by 0.29 eV (15%), the screened hybrid's by 0.27 (14%), and both ordered only 55% rightly. HSE06 had the measured type of doping in 24 of 26 cases, and the site, shape or spin in 10 of 14, some of them measured on thicker crystals, and two hosts' ionisation energies missed by 3% on average. Before doubtful measurements were set aside those were 25 of 29, 10 of 15 and, for three hosts, 6%. No formation energy was checked against a measurement. In r²SCAN+rVV10, and mostly in Mo and W dichalcogenides, a cell about twice as large moved formation energies and levels by 0.02 eV on average (under 1% of the mean energy or gap), though a shallow carrier's can move by 0.2. In that functional VASP repeated 49 formation energies to 0.02 eV on average (0.7% of their mean size), and 99 levels to under 0.01 eV (0.3% of the gap). In 59 cases from across this kind, a search with three times the starts found an HSE06 state that was over 0.1 eV lower (4% of a typical gap) at 10 of 195 charges, by up to 0.85 eV, though at none in a Mo or W dichalcogenide.", "definitions": "A defect counts as named while its guests stay near their sites and no other atom leaves its own by most of a bond. Other defects of the same atoms, such as swaps, weren't searched in full. Charge transition levels are thermodynamic, between the lowest shapes and spins found at each charge, and include the weakly screened energy of charging a sheet in vacuum. Of the band gaps, only the screened hybrid's and G₀W₀'s have that energy too, so a level just beyond another method's edge (a negative depth) can be inside a free sheet's gap. The screened hybrid's depths can be a few tenths of an eV too large, as its gap is mostly wider than G₀W₀'s and lacks spin–orbit coupling. A substrate or a dielectric would narrow the gap, and make donors and acceptors shallower. A carrier spreads over the cell if its mean weight on the outer half of the atoms is over 60% of that on all. A charge that is only such a carrier isn't counted, and a method that doesn't hold a charge has no value for its levels. A defect that is positive at mid-gap acts as a donor, and one that is negative as an acceptor, while a neutral one may still be a deep trap. There two charges are given where a level lies within 0.1 eV, and a neutral defect's spread carrier counts as given up. The screening length is 2π times the in-plane polarisability. One-electron levels are Kohn–Sham eigenvalues above that method's valence band, aligned by the far atoms with no charge correction. They're among the ten bands on either side of the last filled one, less those that spread over the cell. Without spin or spin–orbit coupling each holds two electrons. HSE06's solid reservoirs have r²SCAN+rVV10's cells, which are scaled to its own minimum unless they hold layers, chains or molecules. In a limit that is rich in one of the host's elements, the monolayer sets the other's, and no further compound is considered. A method in which the monolayer is unstable against its elements has no such limits. Heights count from the bent sheet, and nearest atoms are in Å from the defect's middle, with z along the normal. Moments are Hirshfeld's. A small v is a vacancy.", "notes": ["HSE06 suits metals poorly, so its formation energies that rest on metallic Pd are less sure, though the levels don't rest on that. In HSE06, r²SCAN+rVV10 and rev-vdW-DF2 that metal has a cohesion of about 3.0, 4.4 and 4.0 eV an atom.", "Pd_Hf(-2) has its Pd 0.18 Å from the site in r²SCAN+rVV10, from which rev-vdW-DF2 starts, against HSE06's 0.02.", "At the charge +2, r²SCAN+rVV10 didn't hold a further hole at the defect.", "At the charge +1, r²SCAN+rVV10 didn't hold a further hole at the defect.", "In HSE06 the charge -2 is stable over less than 0.15 eV, which is within the method's error."], "host_values": {"lattice_constants_Å": {"HSE06": [3.771], "r²SCAN+rVV10": [3.755], "rev-vdW-DF2": [3.75]}, "bonds_in_HSE06_Å": {"Hf–Se": [2.68]}, "band_gap_eV": {"HSE06": 1.36, "screened hybrid": 2.06, "r²SCAN+rVV10": 0.95, "rev-vdW-DF2": 0.57, "r²SCAN+rVV10 with spin–orbit coupling": 0.78, "G₀W₀ from r²SCAN, on HSE06's structure": 2.03}, "valence_band_from_the_vacuum_eV": {"HSE06": -6.14, "screened hybrid": -6.49, "r²SCAN+rVV10": -5.9, "rev-vdW-DF2": -5.69, "r²SCAN+rVV10 with spin–orbit coupling": -5.71}, "static_screening_length_in_r²SCAN+rVV10_Å": 133.8, "formation_energy_eV_per_formula_unit": {"HSE06": -4.65, "r²SCAN+rVV10": -4.4, "rev-vdW-DF2": -3.82}}, "formation_energy_when_neutral_eV": {"from fcc Pd and hcp Hf": {"HSE06": 4.2, "r²SCAN+rVV10": 4.31, "rev-vdW-DF2": 3.78}, "on the two limits": "They are lower bounds, since a guest's own compounds with the host's elements may form first, which can raise them by several eV.", "Hf-rich, with Pd from fcc Pd": {"HSE06": 4.2, "r²SCAN+rVV10": 4.31, "rev-vdW-DF2": 3.78}, "Se-rich, with Pd from fcc Pd": {"HSE06": -0.44, "r²SCAN+rVV10": -0.09, "rev-vdW-DF2": -0.04}}, "charge_with_the_Fermi_level_at_mid_gap": {"HSE06": "0", "screened hybrid": "0", "r²SCAN+rVV10": "0", "rev-vdW-DF2": "0"}, "charges_stable_within_the_gap": {"HSE06": [0, -1, -2], "screened hybrid": [0, -1, -2]}, "charge_transition_levels": [{"transition": "(0/-1)", "from_the_vacuum_eV": {"HSE06": -5.21, "screened hybrid": -5.26, "r²SCAN+rVV10": -5.18, "rev-vdW-DF2": -5.16, "r²SCAN+rVV10 with spin–orbit coupling": -5.17}, "above_the_valence_band_eV": {"HSE06": 0.92, "screened hybrid": 1.23, "r²SCAN+rVV10": 0.72, "rev-vdW-DF2": 0.53, "r²SCAN+rVV10 with spin–orbit coupling": 0.54}, "below_the_conduction_band_eV": {"HSE06": 0.44, "screened hybrid": 0.83, "r²SCAN+rVV10": 0.23, "rev-vdW-DF2": 0.03, "r²SCAN+rVV10 with spin–orbit coupling": 0.24}}, {"transition": "(-1/-2)", "from_the_vacuum_eV": {"HSE06": -4.81, "screened hybrid": -4.78, "r²SCAN+rVV10": -4.68, "rev-vdW-DF2": -4.79, "r²SCAN+rVV10 with spin–orbit coupling": -4.67}, "above_the_valence_band_eV": {"HSE06": 1.33, "screened hybrid": 1.72, "r²SCAN+rVV10": 1.21, "rev-vdW-DF2": 0.91, "r²SCAN+rVV10 with spin–orbit coupling": 1.04}, "below_the_conduction_band_eV": {"HSE06": 0.04, "screened hybrid": 0.34, "r²SCAN+rVV10": -0.26, "rev-vdW-DF2": -0.34, "r²SCAN+rVV10 with spin–orbit coupling": -0.26}}], "agreement_of_the_methods": "HSE06, r²SCAN+rVV10 and rev-vdW-DF2 agree on the sign of the formation energy from the elements, and span 0.53 eV, or 12% of the largest. HSE06, screened hybrid, r²SCAN+rVV10 and rev-vdW-DF2 agree on its charge at mid-gap. From the vacuum, the 4 functionals' (0/-1) levels span 0.10 eV, or 7% of HSE06's gap. From the vacuum, the 4 functionals' (-1/-2) levels span 0.13 eV, or 10% of HSE06's gap.", "states": [{"charge": 0, "method": "HSE06", "net_spin_μB": 0, "structure": "One Pd lies on a site of Hf, with 6 Se at 2.55 Å and 6 Hf at 3.73 Å.", "Bader_charges_e": ["Pd +0.30"], "one_electron_levels_in_the_gap_eV": {"HSE06": ["1.22 (×2): empty, 50% on Se, 32% on Hf, 18% on Pd"], "r²SCAN+rVV10 with spin–orbit coupling": ["0.55 (×4): empty"]}, "nearest_atoms": ["Pd 0.00 0.00 0.00", "Se 1.78 1.03 -1.50", "Se 0.00 -2.05 -1.51", "Se 1.78 -1.03 1.51", "Se -1.78 1.03 -1.50", "Se -1.78 -1.03 1.51", "Se 0.00 2.05 1.52", "Hf -1.87 3.23 0.01", "Hf 1.87 3.23 0.01", "Hf -3.73 0.00 0.01", "Hf 1.87 -3.24 0.00", "Hf 3.74 0.00 0.00", "Hf -1.87 -3.23 0.00"]}, {"charge": -1, "method": "HSE06", "net_spin_μB": 1, "structure": "One Pd lies on a site of Hf, with 6 Se at 2.56 (×4) and 2.79 (×2) Å and 6 Hf at 3.66 (×2) and 3.70 (×4) Å.", "largest_moments_μB": ["Pd 0.39", "Se 0.18", "Se 0.18"], "Bader_charges_e": ["Pd +0.30"], "one_electron_levels_in_the_gap_eV": {"HSE06": ["0.18: up, filled, 67% on Se, 22% on Pd, 11% on Hf", "1.33: down, empty, 43% on Se, 39% on Hf, 18% on Pd"], "r²SCAN+rVV10 with spin–orbit coupling": ["0.14: filled", "0.71 (×2): empty"]}, "charge_correction_eV": 0.44, "nearest_atoms": ["Pd 0.00 0.00 0.00", "Se -0.04 -2.08 -1.48", "Se 0.04 2.08 1.49", "Se -1.82 1.00 -1.49", "Se 1.82 -1.00 1.49", "Se 1.92 1.11 -1.70", "Se -1.92 -1.11 1.71", "Hf -1.83 3.17 0.00", "Hf 1.83 -3.17 0.01", "Hf -1.87 -3.18 0.13", "Hf -3.69 -0.03 0.13", "Hf 3.70 0.03 -0.13", "Hf 1.87 3.18 -0.13"]}, {"charge": -2, "method": "HSE06", "net_spin_μB": 0, "structure": "One Pd lies on a site of Hf, with 4 Se at 2.53 Å and 6 Hf at 3.58 (×2), 3.67 (×2) and 3.71 (×2) Å. From it, that site's other neighbours are 2 Se at 3.17 and 3.24 Å. The sheet bends by 0.3 Å across the cell.", "Bader_charges_e": ["Pd +0.19"], "one_electron_levels_in_the_gap_eV": {"HSE06": ["0.23: filled, 60% on Se, 30% on Pd, 10% on Hf"], "r²SCAN+rVV10 with spin–orbit coupling": ["0.31 (×2): filled"]}, "charge_correction_eV": 1.8, "nearest_atoms": ["Pd 0.00 0.00 0.01", "Se 0.16 2.10 1.41", "Se 1.89 -0.91 1.41", "Se -0.12 -2.08 -1.43", "Se -1.86 0.94 -1.43", "Se -2.14 -1.23 2.00", "Se 2.19 1.26 -2.02", "Hf 1.81 -3.08 -0.01", "Hf -1.77 3.11 -0.01", "Hf -1.88 -3.13 0.32", "Hf -3.65 -0.06 0.32", "Hf 3.70 0.08 -0.33", "Hf 1.92 3.16 -0.33"], "next_states_found": [{"higher_by_eV": {"HSE06": 0.14}, "net_spin_μB": 2, "structure": "One Pd lies on a site of Hf, with 6 Se at 2.72 Å and 6 Hf at 3.64 Å."}]}], "lowest_neutral_shapes_of_the_search": [{"method": "r²SCAN+rVV10, roughly, in the small cell", "above_the_lowest_eV": 0.0, "net_spin_μB": 0, "structure": "One Pd lies on a site of Hf, with 6 Se at 2.57 Å and 6 Hf at 3.71 (×2) and 3.73 (×4) Å."}, {"method": "r²SCAN+rVV10, roughly, in the small cell", "above_the_lowest_eV": 1.91, "net_spin_μB": 0, "structure": "One Pd lies 0.30 Å along the normal and 0.65 Å sideways from a site of Hf, with 5 Se at 2.46 (×2), 2.49, 2.55 and 2.75 Å and 3 Hf at 3.11, 3.22 and 3.70 Å. From it, that site's other neighbours are 1 Se at 3.68 Å. Of the host's atoms, these have drawn together: Se–Se from 3.79 to 2.51 Å. The sheet bends by 0.3 Å across the cell."}, {"method": "r²SCAN+rVV10, roughly, in the small cell", "above_the_lowest_eV": 2.02, "net_spin_μB": 0, "structure": "One Se lies 0.30 Å beyond the sheet's outer plane of atoms, bridging two atoms, with 1 Pd at 2.40 Å, 1 Se at 2.42 Å and 1 Hf at 2.94 Å. One Pd lies 0.12 Å along the normal and 0.64 Å sideways from a site of Hf, with 5 Se at 2.40, 2.54, 2.56, 2.59 and 2.86 Å and 3 Hf at 3.23, 3.26 and 3.52 Å. From it, that site's other neighbours are 1 Se at 3.66 Å. A site of Se is empty, and around it Hf–Hf is 4.04 Å, against 3.75 Å in the perfect sheet. Those two sites are 2.67 Å apart. The sheet bends by 0.1 Å across the cell."}], "run_times": ["r²SCAN+rVV10 single point in our DFT code (36 atoms): 17 s on 4 vCPUs (AMD EPYC).", "r²SCAN+rVV10 rough relaxations of the search, up to eight in turn, in our DFT code, 15 runs (36 atoms): 31 to 1,023 s each on 4 vCPUs (AMD EPYC 9755).", "relaxations with a learned potential, and not DFT (36 atoms): 8 s on one shared H100.", "r²SCAN+rVV10 single point in our DFT code, 5 runs (108 atoms): 53 to 238 s each on 16 vCPUs (AMD EPYC, AMD EPYC 9755).", "r²SCAN+rVV10 relaxation in our DFT code, 10 runs (108 atoms): 178 to 650 s each on 16 vCPUs (AMD EPYC 9755, Intel Xeon 6975P-C).", "HSE06 single point in our DFT code (108 atoms): 14 s on one H200.", "HSE06 relaxation in our DFT code, 9 runs (108 atoms): 15 to 39 s each on one H100.", "HSE06 search for a lower electronic state in our DFT code, 3 runs (108 atoms): 52 to 62 s each on one H100.", "r²SCAN+rVV10 search for a lower electronic state in our DFT code, 4 runs (108 atoms): 523 to 1,397 s each on 16 vCPUs (AMD EPYC 9755).", "screened hybrid single point in our DFT code (108 atoms): 35 s on one H200.", "screened hybrid single point with a search for a lower electronic state in our DFT code, 3 runs (108 atoms): 60 to 124 s each on one H100.", "rev-vdW-DF2 single point in our DFT code (108 atoms): 38 s on 16 vCPUs (AMD EPYC).", "rev-vdW-DF2 relaxation with a search for a lower electronic state in our DFT code, 3 runs (108 atoms): 140 to 519 s each on 16 vCPUs (AMD EPYC 9755).", "r²SCAN+rVV10 spin–orbit single point in our DFT code (108 atoms): 21 s on one H100.", "r²SCAN+rVV10 spin–orbit single point with a search for a lower electronic state in our DFT code, 3 runs (108 atoms): 26 to 45 s each on one H100."]}